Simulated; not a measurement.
{"formula": "Ba6O5Se", "space_group": "C2/m", "property": "spin–orbit splittings at the band edges", "method": {"name": "r²SCAN with spin–orbit coupling", "program": "dft", "known_error": "In our tests on 11 semiconductors with no atom heavier than tellurium, r²SCAN's split-off energies were typically 5% under the measured ones (in Carrier and Wei, arXiv:cond-mat/0403409), while its gaps are usually too narrow, and its spin splittings have had only one test against measurement (Sakano et al., arXiv:1205.3005)."}, "notes": ["The bands, and so the gap, were made self-consistent with spin–orbit coupling, with no atom moved.", "The crystal has an inversion, which with time reversal keeps every level twofold, so no band's spins are split.", "Coordinates of k are in the reciprocal axes of the conventional cell.", "The remaining notes are on the crystal's structure and ground state.", "The gap in r²SCAN is typically 20 to 30% too narrow, by our tests."], "values": {"r²SCAN_gap_without_the_coupling_eV": 2.49, "r²SCAN_gap_with_the_coupling_eV": 2.45, "valence_top_at": "zone-boundary point k = (0.5, 0.5, −0.5)", "conduction_bottom_at": "zone-boundary point k = (0, 1, 0)", "valence_spin_splitting_meV": 0, "valence_spin_splitting_coefficient_α_eV_Å": 0, "conduction_spin_splitting_meV": 0, "conduction_spin_splitting_coefficient_α_eV_Å": 0}, "structure": {"cell": {"a": 7.066, "b": 12.195, "c": 7.042, "beta": 109.87}, "sites": [["Ba", "4i", 0.2431, 0, 0.792], ["Ba", "8j", 0.2172, 0.1843, 0.2508], ["O", "2a", 0, 0, 0], ["O", "4g", 0, 0.3364, 0], ["O", "4h", 0, 0.1754, 0.5], ["Se", "2d", 0, 0.5, 0.5]], "relaxed_in": "r²SCAN", "starting_structure": "a calculated one from the Alexandria database"}, "ground_state": {"method": "r²SCAN", "program": "dft", "energy_above_hull_meV_per_atom": 96, "magnetic_order": "none"}, "notes_on_the_results": {"notes": ["Without the coupling, the valence edge at the zone-boundary point k = (0.5, 0.5, −0.5) has three levels within 172 meV. With it, the second pair of levels there lies 139 meV lower than the first, and the third 233 meV lower. The closest fit to one threefold level has a split-off energy of 115 meV. That doesn't count as a value, since without the coupling another level lies only 264 meV beyond them, and may be among those pairs.", "Without the coupling, the conduction edge isn't a threefold level that lies clear of the other bands, so it gets no split-off energy."]}, "run_times": {"this_property": ["r²SCAN+SOC single point with band energies (12 atoms, 36 k-points, with a search for the band edges over many further k-points): 17 s on 16 vCPUs (AMD EPYC)."]}}